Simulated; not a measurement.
{"formula": "C2H8Cl3MnN", "space_group": "P2_1/c", "property": "magnetic ordering temperature, exchange couplings and magnons", "method": {"name": "r²SCAN linear response, with a classical Monte Carlo", "program": "The DFT code and UppASD 6.0.2"}, "notes": ["The spins are turned slightly, with all the electrons free to relax, and the energy is mapped on E = −Σ J e·e over pairs of unit vectors, so a positive J favours parallel spins.", "The magnons are from linear spin-wave theory without anisotropy.", "The Curie–Weiss temperature is much rougher than an ordering temperature, and can have the wrong sign where couplings compete.", "A coupling's neighbours are the number of such pairs that an atom of its first site has, on average.", "With the same couplings, quantum spins S would have mean-field and Curie–Weiss temperatures (S + 1)/S times as large as these classical ones.", "The remaining notes are on the crystal's structure and ground state.", "Without a U, the gap in r²SCAN+rVV10 of a compound with moments on an open d shell can be several times too narrow.", "r²SCAN+rVV10 can choose the wrong magnetic order, or give one to a crystal that really has none."], "caution": "Some of these results are doubtful; see the notes after them.", "values": {"neel_temperature_K": null, "mean_field_temperature_K": 110, "curie_weiss_temperature_K": -113, "model_keeps_the_order": true, "magnon_bandwidth_meV": 11, "fastest_magnon_speed_km_per_s": 5.5, "slowest_magnon_speed_km_per_s": 0.07, "mean_spins_with_what_they_induce_μB": {"Mn": 4.99}, "chief_couplings": [{"pair": "Mn–Mn", "distance_Å": 3.17, "neighbours": 2, "spins": "opposed", "J_meV": -14.3}, {"pair": "Mn–Mn", "distance_Å": 6.34, "neighbours": 2, "spins": "parallel", "J_meV": -0.11}, {"pair": "Mn–Mn", "distance_Å": 7.44, "neighbours": 1, "spins": "opposed", "J_meV": -0.11}]}, "structure": {"cell": {"a": 8.592, "b": 13.032, "c": 6.342, "beta": 99.45}, "sites": [["N", "4e", 0.2304, 0.0552, 0.179], ["H", "4e", 0.1172, 0.0409, 0.4466], ["H", "4e", 0.1286, 0.0733, 0.0764], ["H", "4e", 0.191, 0.1656, 0.4051], ["H", "4e", 0.2454, 0.523, 0.6721], ["H", "4e", 0.3244, 0.0646, 0.5048], ["H", "4e", 0.3499, 0.1894, 0.1142], ["H", "4e", 0.3669, 0.0843, 0.9387], ["H", "4e", 0.4737, 0.0839, 0.2057], ["Mn", "4e", 0.1968, 0.745, 0.0215], ["C", "4e", 0.2146, 0.0837, 0.4009], ["C", "4e", 0.365, 0.1068, 0.1033], ["Cl", "4e", -0.0052, 0.6684, 0.7193], ["Cl", "4e", 0.1919, 0.6025, 0.2802], ["Cl", "4e", 0.3939, 0.6669, 0.8144]], "relaxed_in": "r²SCAN+rVV10", "starting_structure": "a calculated one from the Materials Project"}, "ground_state": {"method": "r²SCAN+rVV10", "program": "dft", "energy_above_hull_meV_per_atom": 57, "magnetic_order": "antiferromagnetic"}, "notes_on_the_results": {"notes": ["In this calculation it is an insulator.", "All of one atom's couplings add up to: Mn +28.5 meV. In such a sum each counts as positive where it favours this order. The model fades them out between 7 and 14 Å, and each sum is of the faded ones, though the chief couplings are given whole. In the model, parallel spins lie 29 meV per spin above this order, with the structure held.", "In the model this order is stable against every small turn, so no spiral, canting or other order lies lower.", "In a classical Monte Carlo (UppASD) it orders at 7.1 K, against 110 K in mean field. Its couplings of over a twentieth of the strongest join the spins only into chains. The Monte Carlo's figure then rests on what little holds the order together, and on the shape of the sample that was simulated, so it isn't given as a value. Whether and where the real crystal orders would also depend on quantum fluctuations and on the anisotropy, which is left out.", "The response is on a k-mesh of 45 points, with a smearing of 0.05 eV.", "For Cr, Mn, Fe and Ni, r²SCAN's couplings are usually too strong (judging by Alaei et al., arXiv:2504.15764). Classical spins order too low, which partly hides that in the temperature."]}, "run_times": {"this_property": ["r²SCAN single point (60 atoms, 20 k-points, spin-polarised, light settings): 24 s on 16 vCPUs (AMD EPYC).", "r²SCAN single point with exchange couplings (60 atoms, 45 k-points, spin-polarised): 5.4 min on 16 vCPUs (Intel Xeon).", "UppASD, classical Heisenberg Monte Carlo temperature scan with the model's ground state and spin waves (4 spins and 120 couplings per cell, supercells of some thousands of spins): 2.0 min on 2 vCPUs (AMD EPYC).", "Together these used 97 vCPU-minutes."]}}